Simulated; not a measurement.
{"formula": "ScHf2Fe3", "space_group": "P4/mmm", "property": "surface energy and work function", "of": {"face": "(1 0 1)", "termination": "HfFe, with ScFe at 0.97 Å beneath it as cut"}, "method": {"name": "r²SCAN on a slab", "program": "dft", "known_error": "In our r²SCAN tests, work functions were 0.2 eV too low on average and up to 0.7 (37 faces of 16 crystals), and five elements' mean surface energies within 21% of measurement; compounds' are untested."}, "notes": ["The slab has no spin, so any moment that Fe would take up at the face is left out.", "The surface stress is rough: in our test on one face of a metal, it went from 0.8 to 1.9 N/m with the mesh and the thickness.", "The cut breaks 26.1 Hf–Fe (2.65 to 2.71 Å), 13.0 Sc–Fe (2.73 Å), 9.8 Fe–Fe (3.11 Å), 9.8 Hf–Hf (3.11 to 3.16 Å) and 3.3 Sc–Sc (3.11 Å) bonds per nm², for the two new faces together.", "The slab is bare and stoichiometric. A learned potential (PET-OMat) chose its cut and starting positions, from which r²SCAN relaxed it. A reconstruction may have been missed, and no other thickness was tried.", "The values leave out spin–orbit coupling.", "The remaining notes are on the crystal's structure and ground state.", "r²SCAN puts the magnetic metals Cr, Fe and Co too low in energy beside many of their compounds, so one that has been made can seem unstable, most of all where that element is among its competing phases."], "caution": "Some of these results are doubtful; see the notes after them.", "values": {"surface_energy_J_per_m2": 2.81, "work_function_eV": 3.39, "tensile_surface_stress_averaged_over_directions_N_per_m": 1.6, "outer_atoms_move_out_from_slab_middle_A": {"Fe": 0.01, "Hf": -0.06}}, "structure": {"cell": {"a": 3.111, "c": 9.35}, "sites": [["Sc", "1a", 0, 0, 0], ["Hf", "2g", 0, 0, 0.331], ["Fe", "1d", 0.5, 0.5, 0.5], ["Fe", "2h", 0.5, 0.5, 0.1732]], "relaxed_in": "r²SCAN", "starting_structure": "a calculated one from the Alexandria database", "slab": {"atoms": 30, "thickness_A": 14.8, "surface_cell": {"a": 3.11, "b": 9.85, "gamma": 90.0}}}, "ground_state": {"method": "r²SCAN", "program": "dft", "energy_above_hull_meV_per_atom": 156, "magnetic_order": "none"}, "notes_on_the_results": {"notes": ["Relaxing forms new Fe–Fe bonds of 2.16 Å in place of severed ones.", "It moves Fe atoms by up to 1.1 Å, so the values are of a face that has rearranged, and may no longer end as it was cut."]}, "run_times": {"this_property": ["The learned potential PET-OMat, first guess at the structure, which DFT may not use (6 atoms): 21 s on 4 vCPUs (Intel Xeon).", "The learned potential PET-OMat, screening and relaxations of candidate slabs, 3 runs (at most 112 atoms): from 55 s (1 face) to 4.5 min (14 faces) on 16 vCPUs (AMD EPYC), summing to 6.7 min.", "r²SCAN relaxation in a fixed cell, 4 runs (cell with vacuum): from 36 s (12 atoms, 144 k-points, 5 steps) to 3.7 min (30 atoms, 48 k-points, 7 steps) on 16 vCPUs (Intel Xeon), summing to 11 min.", "r²SCAN single point, 4 runs: from 34 s (6 atoms, 2,268 k-points) to 2.2 min (12 atoms, 324 k-points, cell with vacuum) on 4 vCPUs (Intel Xeon), summing to 5.5 min.", "r²SCAN single point, 4 runs: from 26 s (12 atoms, 1,134 k-points) to 3.0 min (30 atoms, 108 k-points, cell with vacuum) on 16 vCPUs (Intel Xeon), summing to 7.5 min.", "Together these used 7.0 vCPU-hours.", "These runs were for 4 cuts of its faces together."]}}